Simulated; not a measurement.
{"formula": "PtGeSb", "space_group": "P2_1/c", "property": "band gap", "method": {"name": "HSE06, without phonons or spin–orbit coupling, but for the values that name the coupling", "program": "dft", "known_error": "In our tests HSE06 closed several narrow gaps, of up to 0.3 eV, and an optical one of 0.75 eV. A zero can also be false where the real crystal has a lower symmetry."}, "caution": "The crystal's structure or ground state is in some doubt; see the notes after the results.", "structure": {"cell": {"a": 6.504, "b": 6.457, "c": 6.553, "beta": 116.19}, "sites": [["Pt", "4e", 0.2209, 0.0081, 0.2124], ["Ge", "4e", 0.1541, 0.1395, 0.828], ["Sb", "4e", 0.3387, 0.6245, 0.14]], "relaxed_in": "r²SCAN", "starting_structure": "a calculated one from the Alexandria database"}, "values": {"band_gap_eV": 0.0, "band_gap_with_spin_orbit_eV": 0.0}, "ground_state": {"method": "r²SCAN", "program": "dft", "energy_above_hull_meV_per_atom": 0, "band_gap_eV": 0.0, "band_gap_with_spin_orbit_eV": 0.0, "magnetic_order": "none"}, "notes_on_the_results": {"notes": ["The bands touch, cross or nearly do, so any gap is under 0.05 eV.", "The band edges aren't followed once the gap has closed, so how far the bands overlap or have crossed is unknown.", "When HSE06 is made self-consistent with spin–orbit coupling, any gap is still under 0.05 eV.", "The remaining notes are on the crystal's structure and ground state.", "The ground state's bands, in r²SCAN, touch or overlap only slightly, and that functional can close a real gap."]}, "run_times": {"this_property": ["HSE06 single point with band energies (12 atoms, 64 k-points, bands at 7 k-points): 41 s on 16 vCPUs (AMD EPYC).", "HSE06+SOC single point with band energies (12 atoms, 64 k-points, bands at 1 k-point): 2.9 min on 32 vCPUs (AMD EPYC).", "Together these used 1.7 vCPU-hours."]}}